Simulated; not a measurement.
{"formula": "KSrMnO4", "space_group": "P2_12_12_1", "property": "band gap", "method": {"name": "HSE06, without phonons or spin–orbit coupling", "program": "dft", "known_error": "In our tests on 44 magnetic insulators of 3d metals, HSE06 missed the measured gap, mostly an edge of absorption, by 0.7 eV on average, and was usually too wide."}, "notes": ["The least direct gap is taken within one spin.", "HSE06's band edges were sought on its k-mesh, at points where the ground state's bands lie at or near their edges, and where its own levels pointed to a narrower gap. So a place that symmetry doesn't fix is usually taken from those bands, and is only rough.", "Excitations within a partly filled d shell can absorb light far below this gap.", "Coordinates of k are in the reciprocal axes of the conventional cell.", "The remaining notes are on the crystal's structure and ground state.", "r²SCAN+U can choose the wrong magnetic order, or give one to a crystal that really has none."], "caution": "The crystal's structure or ground state is in some doubt; see the notes after the results.", "structure": {"cell": {"a": 5.767, "b": 7.433, "c": 9.867}, "sites": [["K", "4a", 0.0132, 0.0934, 0.0793], ["Sr", "4a", 0.0203, 0.2512, 0.6965], ["Mn", "4a", 0.0147, 0.5244, 0.0836], ["O", "4a", 0.0074, 0.4335, 0.9261], ["O", "4a", 0.0687, 0.7455, 0.0657], ["O", "4a", 0.2353, 0.9823, 0.3328], ["O", "4a", 0.245, 0.4432, 0.1702]], "relaxed_in": "r²SCAN+U (U = 1.7 eV on Mn)", "starting_structure": "a calculated one from the Open Quantum Materials Database"}, "values": {"band_gap_eV": 3.42, "gap_type": "indirect", "valence_top_at": "Γ", "conduction_bottom_at": "zone-boundary point k = (0.5, 0, 0.5)", "least_direct_gap_eV": 3.5, "least_direct_gap_at": "near k = (0.46, 0, 0.17)", "sizes_of_the_largest_moments_within_atomic_spheres_μB": {"Mn": 1.55}}, "ground_state": {"method": "r²SCAN+U", "program": "dft", "energy_above_hull_meV_per_atom": 0, "band_gap_eV": 2.01, "magnetic_order": "ferromagnetic", "kind_of_order_is_decided_in_this_method": false}, "notes_on_the_results": {"notes": ["Both edges belong to the majority spin.", "The remaining notes are on the crystal's structure and ground state.", "The magnetic order is undecided, since the lowest states are too close to rank with confidence.", "The gap depends on the order: in r²SCAN+U and on the same k-points, another state, with opposed spins and no net moment, has a gap that is 0.16 eV wider."]}, "run_times": {"this_property": ["HSE06 single point with band energies (28 atoms, 24 k-points, bands at 6 k-points, spin-polarised): 80 s on 16 vCPUs (AMD EPYC)."]}}